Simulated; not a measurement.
{"formula": "Ba4Ru3O10", "space_group": "I4/mmm", "property": "band gap", "method": {"name": "HSE06, without phonons or spin–orbit coupling", "program": "dft", "known_error": "In our tests HSE06 left no gap in two magnets that are measured to have one of about 1 eV or more."}, "notes": ["The calculation keeps the crystal's symmetry, so it could miss a gap that needs orbitals or charges to order, or atoms to pair.", "Spin–orbit coupling, which is left out, can open a gap in a partly filled 4d or 5d shell.", "The remaining notes are on the crystal's structure and ground state.", "Without a U, r²SCAN can turn an insulating oxide or halide with moments into a metal.", "r²SCAN can give a metal moments that are too large, or that the real one lacks, and can choose the wrong order."], "caution": "The crystal's structure or ground state is in some doubt; see the notes after the results.", "values": {"band_gap_eV": 0.0}, "structure": {"cell": {"a": 4.015, "c": 29.402}, "sites": [["Ba", "4e", 0, 0, 0.2981], ["Ba", "4e", 0, 0, 0.4319], ["Ru", "2a", 0, 0, 0], ["Ru", "4e", 0, 0, 0.1378], ["O", "4c", 0, 0.5, 0], ["O", "4e", 0, 0, 0.0676], ["O", "4e", 0, 0, 0.2059], ["O", "8g", 0, 0.5, 0.1375]], "relaxed_in": "r²SCAN", "starting_structure": "a calculated one from the Alexandria database"}, "ground_state": {"method": "r²SCAN", "program": "dft", "energy_above_hull_meV_per_atom": 22, "band_gap_eV": 0.0, "magnetic_order": "ferromagnetic", "kind_of_order_is_decided_in_this_method": false}, "notes_on_the_results": {"notes": ["It isn't counted as a half-metal in HSE06: the majority spin has a gap of 0.97 eV, but the Fermi level lies at or beyond its upper edge.", "The remaining notes are on the crystal's structure and ground state.", "The crystal lies 22 meV per atom above another structure of this formula, one from the Materials Project in space group Cmce.", "The magnetic order is undecided, since the lowest states are too close to rank with confidence.", "The ground state leaves out spin–orbit coupling, which is strong on Ru, and can change or remove the moments, and with them the order and any gap."]}, "run_times": {"this_property": ["HSE06 single point with band energies, 2 runs (17 atoms, 81 k-points, bands at 6 k-points, spin-polarised): 9.5 to 17 min each on 16 vCPUs (AMD EPYC).", "PBEsol+U single point, 2 runs (17 atoms, 25 k-points, spin-polarised): 14 to 24 s each on 4 vCPUs (AMD EPYC).", "PBEsol+U search for the lowest filling of the orbitals (17 atoms, 25 k-points, spin-polarised, light settings): 4.8 min on 4 vCPUs (AMD EPYC).", "PBEsol+U single point, 2 runs (17 atoms, 25 k-points, spin-polarised): 13 to 20 s each on 4 vCPUs (AMD EPYC).", "Together these used 7.5 vCPU-hours."]}}